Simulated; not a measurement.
{"formula": "BaMgO2", "space_group": "P3_121", "property": "infrared spectrum", "method": {"name": "r²SCAN, from the harmonic vibrations at Γ and the Born charges", "program": "dft", "known_error": "In our tests of r²SCAN on 200 measured infrared and Raman lines of 41 crystals, half of the frequencies were within 1.6% and nine in ten within 7%, soft ones worst, but no intensity was compared with a measurement."}, "notes": ["By symmetry, the optical modes are 5A1, seen in Raman spectra alone; 6A2, seen in infrared spectra alone; and 11E, seen in both Raman and infrared spectra.", "Only a few kinds of bond are examined in naming a mode's motion, so it may also stretch others.", "The lines are at their harmonic, transverse frequencies. Stability away from Γ wasn't calculated. Intensities are areas, averaged over directions and for a mole of the formula as it's written. A relative one has the largest as 100, and is null where symmetry forbids the line. Brackets give the direction of the field that is absorbed. Only the main shares of the kinetic energy are given.", "The remaining notes are on the crystal's structure and ground state.", "The gap in r²SCAN is typically 20 to 30% too narrow, by our tests."], "caution": "Some of these results are doubtful; see the notes after them.", "values": {"infrared_active_lines": 17, "strongest_line_cm-1": 165, "its_intensity_km_per_mol": 444, "total_intensity_km_per_mol": 2247, "highest_polar_longitudinal_frequency_cm-1": 669, "lines": [{"frequency_cm-1": 85, "symmetry": "E (⊥ c)", "relative_intensity": 0, "raman_active": true, "kinetic_energy": "Ba 85%"}, {"frequency_cm-1": 96, "symmetry": "A1", "relative_intensity": null, "raman_active": true, "kinetic_energy": "Ba 100%"}, {"frequency_cm-1": 103, "symmetry": "E (⊥ c)", "relative_intensity": 0, "raman_active": true, "kinetic_energy": "Ba 96%"}, {"frequency_cm-1": 109, "symmetry": "A2 (∥ c)", "relative_intensity": 0, "raman_active": false, "kinetic_energy": "Ba 98%"}, {"frequency_cm-1": 163, "symmetry": "A2 (∥ c)", "relative_intensity": 58, "raman_active": false, "kinetic_energy": "O 52%, Ba 28%, Mg 20%"}, {"frequency_cm-1": 165, "symmetry": "E (⊥ c)", "relative_intensity": 100, "raman_active": true, "kinetic_energy": "O 48%, Ba 31%, Mg 20%"}, {"frequency_cm-1": 188, "symmetry": "E (⊥ c)", "relative_intensity": 0, "raman_active": true, "kinetic_energy": "O 81%"}, {"frequency_cm-1": 219, "symmetry": "A1", "relative_intensity": null, "raman_active": true, "kinetic_energy": "O 83%, Mg 17%"}, {"frequency_cm-1": 226, "symmetry": "E (⊥ c)", "relative_intensity": 2, "raman_active": true, "kinetic_energy": "O 95%"}, {"frequency_cm-1": 246, "symmetry": "A2 (∥ c)", "relative_intensity": 7, "raman_active": false, "kinetic_energy": "O 91%"}, {"frequency_cm-1": 280, "symmetry": "A1", "relative_intensity": null, "raman_active": true, "kinetic_energy": "O 76%, Mg 24%"}, {"frequency_cm-1": 280, "symmetry": "E (⊥ c)", "relative_intensity": 17, "raman_active": true, "kinetic_energy": "O 57%, Mg 41%"}, {"frequency_cm-1": 298, "symmetry": "A1", "relative_intensity": null, "raman_active": true, "kinetic_energy": "O 65%, Mg 35%"}, {"frequency_cm-1": 347, "symmetry": "E (⊥ c)", "relative_intensity": 63, "raman_active": true, "kinetic_energy": "O 75%, Mg 24%"}, {"frequency_cm-1": 351, "symmetry": "A2 (∥ c)", "relative_intensity": 49, "raman_active": false, "kinetic_energy": "O 64%, Mg 34%"}, {"frequency_cm-1": 408, "symmetry": "E (⊥ c)", "relative_intensity": 0, "raman_active": true, "kinetic_energy": "Mg 58%, O 41%"}, {"frequency_cm-1": 409, "symmetry": "A2 (∥ c)", "relative_intensity": 18, "raman_active": false, "kinetic_energy": "Mg 89%"}, {"frequency_cm-1": 421, "symmetry": "E (⊥ c)", "relative_intensity": 27, "raman_active": true, "kinetic_energy": "Mg 84%, O 16%", "motion": "stretches Mg–O"}, {"frequency_cm-1": 572, "symmetry": "A1", "relative_intensity": null, "raman_active": true, "kinetic_energy": "O 77%, Mg 23%", "motion": "stretches Mg–O"}, {"frequency_cm-1": 578, "symmetry": "E (⊥ c)", "relative_intensity": 95, "raman_active": true, "kinetic_energy": "O 78%, Mg 22%", "motion": "stretches Mg–O"}, {"frequency_cm-1": 610, "symmetry": "A2 (∥ c)", "relative_intensity": 43, "raman_active": false, "kinetic_energy": "O 66%, Mg 34%", "motion": "stretches Mg–O"}, {"frequency_cm-1": 637, "symmetry": "E (⊥ c)", "relative_intensity": 26, "raman_active": true, "kinetic_energy": "O 78%, Mg 22%", "motion": "stretches Mg–O"}]}, "structure": {"cell": {"a": 5.901, "c": 6.753}, "sites": [["Ba", "3a", 0.3453, 0, "1/3"], ["Mg", "3b", 0.4248, 0, "5/6"], ["O", "6c", 0.1308, 0.702, 0.9599]], "relaxed_in": "r²SCAN", "starting_structure": "a calculated one from the Materials Project"}, "ground_state": {"method": "r²SCAN", "program": "dft", "energy_above_hull_meV_per_atom": 55, "magnetic_order": "none"}, "notes_on_the_results": {"notes": ["The second strongest line, at 578 cm⁻¹, is 95% as strong as the strongest, so a small error could make them change places.", "The Born charges, as means over directions and each element's atoms, are 2.57 for Ba, 1.75 for Mg and −2.16 for O."]}, "run_times": {"this_property": ["r²SCAN DFPT Γ-point phonons, permittivity and Born charges with their ground state (12 atoms, 4×4×4 k-mesh, further k-points of its own for the field's response): 39 s on 4 vCPUs (AMD EPYC 9R45)."]}}